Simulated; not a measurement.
{"formula": "Rb3AcV2O8", "space_group": "P-3m1", "property": "spin–orbit splittings at the band edges", "method": {"name": "r²SCAN with spin–orbit coupling", "program": "dft", "known_error": "In our tests on 11 semiconductors with no atom heavier than tellurium, r²SCAN's split-off energies were typically 5% under the measured ones (in Carrier and Wei, arXiv:cond-mat/0403409), while its gaps are usually too narrow, and its spin splittings have had only one test against measurement (Sakano et al., arXiv:1205.3005)."}, "notes": ["The bands, and so the gap, were made self-consistent with spin–orbit coupling, with no atom moved.", "The crystal has an inversion, which with time reversal keeps every level twofold, so no band's spins are split.", "The remaining notes are on the crystal's structure and ground state.", "In a chromate or an alkali metal's vanadate, the gap in r²SCAN can be too wide, as four were by 15 to 23% in our tests."], "structure": {"cell": {"a": 6.221, "c": 8.044}, "sites": [["Rb", "1a", 0, 0, 0], ["Rb", "2d", "1/3", "2/3", 0.3005], ["Ac", "1b", 0, 0, 0.5], ["V", "2d", "1/3", "2/3", 0.7616], ["O", "2d", "1/3", "2/3", 0.9666], ["O", "6i", 0.182, 0.818, 0.6872]], "relaxed_in": "r²SCAN", "starting_structure": "a calculated one from the Alexandria database"}, "values": {"r²SCAN_gap_without_the_coupling_eV": 4.02, "r²SCAN_gap_with_the_coupling_eV": 3.95, "valence_top_at": "Γ", "conduction_bottom_at": "Γ", "valence_spin_splitting_meV": 0, "valence_spin_splitting_coefficient_α_eV_Å": 0, "conduction_spin_splitting_meV": 0, "conduction_spin_splitting_coefficient_α_eV_Å": 0}, "ground_state": {"method": "r²SCAN", "program": "dft", "energy_above_hull_meV_per_atom": 0, "magnetic_order": "none"}, "notes_on_the_results": {"notes": ["Without the coupling, the valence edge at M has three levels within 178 meV. With it, the second pair of levels there lies 152 meV lower than the first, and the third 187 meV lower. The closest fit to one threefold level has a split-off energy of 45 meV. That doesn't count as a value, since the fit misses one of the levels by 6.9 meV.", "Without the coupling, the conduction edge isn't a threefold level that lies clear of the other bands, so it gets no split-off energy."]}, "run_times": {"this_property": ["r²SCAN+SOC single point with band energies (14 atoms, 36 k-points, with a search for the band edges over many further k-points): 3.0 min on 16 vCPUs (Intel Xeon)."]}}